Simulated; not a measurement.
{"formula": "K4Mo2O6S2·3H2O", "space_group": "C2/c", "property": "band gap under pressure", "method": {"name": "r²SCAN, from cells of slightly less and more volume with the shape and atoms relaxed, at 0 K", "program": "dft", "known_error": "In our tests of r²SCAN on nine mostly stiff crystals without moments, the gap's dE/d ln V was on average 1.0 eV from the measured one and its dE/dP 7 meV per GPa, though a soft crystal's error per GPa can be many times that."}, "notes": ["The remaining notes are on the crystal's structure and ground state.", "In a wide-gap oxide of Ti, V, Nb, Ta, Mo or W, the gap in r²SCAN is typically 0 to 15% below the measured edge of absorption, by our tests."], "caution": "Some of these results are doubtful; see the notes after them.", "values": {"gap_slope_with_pressure_meV_per_GPa": -6.9, "gap_slope_with_log_volume_eV": 0.16, "least_direct_gap_slope_with_log_volume_eV": -0.14, "hydrostatic_bulk_modulus_GPa": 23.2}, "structure": {"cell": {"a": 9.867, "b": 8.356, "c": 18.492, "beta": 99.34}, "sites": [["K", "8f", 0.0677, 0.1944, 0.0611], ["K", "8f", 0.2067, 0.0134, 0.7861], ["Mo", "8f", 0.0757, 0.3842, 0.8794], ["O", "4e", 0, 0.2097, 0.25], ["O", "8f", 0.0201, 0.4425, 0.1493], ["O", "8f", 0.1627, 0.4097, 0.9693], ["O", "8f", 0.1949, 0.1148, 0.4286], ["O", "8f", 0.1993, 0.3431, 0.8241], ["H", "8f", 0.0042, 0.2844, 0.2096], ["H", "8f", 0.2378, 0.304, 0.5789], ["H", "8f", 0.2455, 0.0446, 0.4659], ["S", "8f", 0.0647, 0.1728, 0.6235]], "relaxed_in": "r²SCAN", "starting_structure": "a calculated one from the Materials Project"}, "ground_state": {"method": "r²SCAN", "program": "dft", "energy_above_hull_meV_per_atom": 0, "band_gap_eV": 3.59, "magnetic_order": "none"}, "notes_on_the_results": {"notes": ["With 2% less and more volume (steps of 0.02 in ln V), and the shape and atoms relaxed, the pressure changes by +0.49 and −0.44 GPa, which is a bulk modulus of 23.2 GPa. Each 1% of volume changes a by 0.30%, b by 0.24% and c by 0.47%, and the angles too.", "The r²SCAN gap changes by −3 meV when squeezed and by +3 meV when stretched, so dE/d ln V is 0.16 eV and dE/dP is −6.9 meV per GPa.", "The least direct gap changes by +3 meV when squeezed and by −3 meV when stretched, so its dE/d ln V is −0.14 eV and its dE/dP is 6.0 meV per GPa.", "A slope of under 1 eV in the volume is within the method's error, so even its sign is unsure."]}, "run_times": {"this_property": ["r²SCAN relaxation in a fixed cell, 7 runs (46 atoms, 64 k-points): from 37 s (5 steps) to 85 s (4 steps) on 16 vCPUs, summing to 6.2 min.", "r²SCAN single point with band energies, 3 runs (46 atoms, 15 k-points): from 26 s to 32 s (both of those: bands at 34 k-points) on 16 vCPUs (Intel Xeon), summing to 86 s.", "Together these used 2.0 vCPU-hours."]}}